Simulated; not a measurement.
{"property": "formation energy and charge levels of a defect in a 2D semiconductor or insulator", "host": "monolayer WS₂ (2H)", "formula": "WS2", "defect": "Si on a site of S", "symbol": "Si_S", "series": ["Atoms on a site of S, in monolayer WS₂, with what is put in changing", "Monolayers with Si on the site of an anion, with the host changing", "Si_S in monolayer WS₂, with the biaxial strain changing"], "method": "Plane-wave PAW DFT in our DFT code, on a free-standing monolayer that repeats only in its plane, with no symmetry and no vibrations. r²SCAN+rVV10 made 71 rough relaxations in a cell of 48 sites at one k-point, from different sites, remade bonds, random moves and net spins, and from the lowest neutral shapes among 120 relaxations in the learned potential PET-MAD and in another. r²SCAN+rVV10 relaxed the lowest few at each charge in the main cell of 108 sites at Γ, and HSE06, which has no dispersion here, relaxed the lowest few of those, and each charge's shape at the next. r²SCAN+rVV10 also tried HSE06's lowest. rev-vdW-DF2 relaxed only r²SCAN+rVV10's lowest, or failing that HSE06's. Each of these three functionals has its own lattice, which is held. Forces were brought under 0.025 eV/Å. The charges from −2 to +2 were tried. The screened hybrid is a single point on HSE06's structure. It is r²SCAN with a share of exact exchange that follows the sheet's calculated screening, from 7% at short range to 100% at long range. Spin–orbit coupling is only in the values that name it, which are single points with any moment along the normal. Each listed charge's lowest state in the main cell was tested by our DFT code's search for lower electronic states. A charged cell is corrected to a lone defect by our own form of the dielectric-slab correction (after Komsa and others, Phys. Rev. X 4, 031044), with r²SCAN+rVV10's static polarisabilities and the far atoms' potentials.", "lab_check_and_known_error": "This kind missed its lab check for levels, sites and ionisation energies, and passed it for the type of doping. The levels were measured by tunnelling in Mo and W dichalcogenides on substrates, while these sheets are free, and are themselves uncertain by 0.1 to 0.35 eV. With spin–orbit shifts added, HSE06's one-electron levels missed 21 measured depths by 0.30 eV on average (14% of the gap, against a mark of 10%), mostly by being shallower, and ordered 87% of clearly different pairs rightly. Its charge transition levels missed 12 by 0.29 eV (15%), the screened hybrid's by 0.27 (14%), and both ordered only 55% rightly. HSE06 had the measured type of doping in 24 of 26 cases, and the site, shape or spin in 10 of 14, some of them measured on thicker crystals, and two hosts' ionisation energies missed by 3% on average. Before doubtful measurements were set aside those were 25 of 29, 10 of 15 and, for three hosts, 6%. No formation energy was checked against a measurement. In r²SCAN+rVV10, and mostly in Mo and W dichalcogenides, a cell about twice as large moved formation energies and levels by 0.02 eV on average (under 1% of the mean energy or gap), though a shallow carrier's can move by 0.2. In that functional VASP repeated 49 formation energies to 0.02 eV on average (0.7% of their mean size), and 99 levels to under 0.01 eV (0.3% of the gap). In 59 cases from across this kind, a search with three times the starts found an HSE06 state that was over 0.1 eV lower (4% of a typical gap) at 10 of 195 charges, by up to 0.85 eV, though at none in a Mo or W dichalcogenide.", "definitions": "A defect counts as named while its guests stay near their sites and no other atom leaves its own by most of a bond. Other defects of the same atoms, such as swaps, weren't searched in full. Charge transition levels are thermodynamic, between the lowest shapes and spins found at each charge, and include the weakly screened energy of charging a sheet in vacuum. Of the band gaps, only the screened hybrid's and G₀W₀'s have that energy too, so a level just beyond another method's edge (a negative depth) can be inside a free sheet's gap. The screened hybrid's depths can be a few tenths of an eV too large, as its gap is mostly wider than G₀W₀'s and lacks spin–orbit coupling. A substrate or a dielectric would narrow the gap, and make donors and acceptors shallower. A carrier spreads over the cell if its mean weight on the outer half of the atoms is over 60% of that on all. A charge that is only such a carrier isn't counted, and a method that doesn't hold a charge has no value for its levels. A defect that is positive at mid-gap acts as a donor, and one that is negative as an acceptor, while a neutral one may still be a deep trap. There two charges are given where a level lies within 0.1 eV, and a neutral defect's spread carrier counts as given up. The screening length is 2π times the in-plane polarisability. One-electron levels are Kohn–Sham eigenvalues above that method's valence band, aligned by the far atoms with no charge correction. They're among the ten bands on either side of the last filled one, less those that spread over the cell. Without spin or spin–orbit coupling each holds two electrons. HSE06's solid reservoirs have r²SCAN+rVV10's cells, which are scaled to its own minimum unless they hold layers, chains or molecules. In a limit that is rich in one of the host's elements, the monolayer sets the other's, and no further compound is considered. A method in which the monolayer is unstable against its elements has no such limits. Heights count from the bent sheet, and nearest atoms are in Å from the defect's middle, with z along the normal. Moments are Hirshfeld's. A small v is a vacancy.", "notes": ["Si_S(0) is counted, in r²SCAN+rVV10 and the runs that start from it, with a net spin of 2 μB.", "Si_S(0) has another spin within 0.05 eV in HSE06, so its spin is undecided.", "At the charge +2, HSE06 didn't hold a further hole at the defect."], "host_values": {"lattice_constants_Å": {"HSE06": [3.159], "r²SCAN+rVV10": [3.17], "rev-vdW-DF2": [3.173]}, "bonds_in_HSE06_Å": {"W–S": [2.4]}, "band_gap_eV": {"HSE06": 2.36, "screened hybrid": 2.93, "r²SCAN+rVV10": 1.97, "rev-vdW-DF2": 1.86, "r²SCAN+rVV10 with spin–orbit coupling": 1.71, "G₀W₀ from r²SCAN, on HSE06's structure": 2.7}, "valence_band_from_the_vacuum_eV": {"HSE06": -6.11, "screened hybrid": -6.43, "r²SCAN+rVV10": -5.95, "rev-vdW-DF2": -5.93, "r²SCAN+rVV10 with spin–orbit coupling": -5.72}, "static_screening_length_in_r²SCAN+rVV10_Å": 37.7, "formation_energy_eV_per_formula_unit": {"HSE06": -2.74, "r²SCAN+rVV10": -2.55, "rev-vdW-DF2": -2.49}}, "formation_energy_when_neutral_eV": {"caution": "Some of these results are doubtful; see the notes after them.", "from diamond-structure Si and α-S": {"HSE06": 4.14, "r²SCAN+rVV10": 4.15, "rev-vdW-DF2": 3.98}, "on the two limits": "They are lower bounds, since a guest's own compounds with the host's elements may form first, which can raise them by several eV.", "W-rich, with Si from diamond-structure Si": {"HSE06": 2.77, "r²SCAN+rVV10": 2.87, "rev-vdW-DF2": 2.74}, "S-rich, with Si from diamond-structure Si": {"HSE06": 4.14, "r²SCAN+rVV10": 4.15, "rev-vdW-DF2": 3.98}, "notes_on_the_results": {"caution": ["At the charge 0, r²SCAN+rVV10 has another shape or spin than HSE06, and rev-vdW-DF2 starts from that."]}}, "charge_with_the_Fermi_level_at_mid_gap": {"HSE06": "-1", "screened hybrid": "-1", "r²SCAN+rVV10": "-1", "rev-vdW-DF2": "-1"}, "charges_stable_within_the_gap": {"HSE06": [0, -1], "screened hybrid": [1, 0, -1]}, "charge_transition_levels": [{"transition": "(+1/0)", "caution": "Some of these results are doubtful; see the notes after them.", "from_the_vacuum_eV": {"HSE06": -6.31, "screened hybrid": -6.24, "r²SCAN+rVV10": -6.19, "rev-vdW-DF2": -6.17}, "above_the_valence_band_eV": {"HSE06": -0.19, "screened hybrid": 0.2, "r²SCAN+rVV10": -0.24, "rev-vdW-DF2": -0.24}, "below_the_conduction_band_eV": {"HSE06": 2.56, "screened hybrid": 2.73, "r²SCAN+rVV10": 2.21, "rev-vdW-DF2": 2.11}, "notes_on_the_results": {"caution": ["At the charge 0, r²SCAN+rVV10 has another shape or spin than HSE06, and rev-vdW-DF2 starts from that."]}}, {"transition": "(0/-1)", "caution": "Some of these results are doubtful; see the notes after them.", "from_the_vacuum_eV": {"HSE06": -5.19, "screened hybrid": -5.27, "r²SCAN+rVV10": -5.21, "rev-vdW-DF2": -5.22, "r²SCAN+rVV10 with spin–orbit coupling": -5.16}, "above_the_valence_band_eV": {"HSE06": 0.92, "screened hybrid": 1.16, "r²SCAN+rVV10": 0.74, "rev-vdW-DF2": 0.71, "r²SCAN+rVV10 with spin–orbit coupling": 0.56}, "below_the_conduction_band_eV": {"HSE06": 1.44, "screened hybrid": 1.77, "r²SCAN+rVV10": 1.23, "rev-vdW-DF2": 1.16, "r²SCAN+rVV10 with spin–orbit coupling": 1.15}, "notes_on_the_results": {"caution": ["At the charge 0, r²SCAN+rVV10 has another shape or spin than HSE06, and rev-vdW-DF2 starts from that."]}}, {"transition": "(-1/-2)", "from_the_vacuum_eV": {"HSE06": -3.43, "screened hybrid": -3.43, "r²SCAN+rVV10": -3.46, "rev-vdW-DF2": -3.66, "r²SCAN+rVV10 with spin–orbit coupling": -3.47}, "above_the_valence_band_eV": {"HSE06": 2.69, "screened hybrid": 3.0, "r²SCAN+rVV10": 2.5, "rev-vdW-DF2": 2.26, "r²SCAN+rVV10 with spin–orbit coupling": 2.25}, "below_the_conduction_band_eV": {"HSE06": -0.33, "screened hybrid": -0.07, "r²SCAN+rVV10": -0.52, "rev-vdW-DF2": -0.4, "r²SCAN+rVV10 with spin–orbit coupling": -0.54}}], "agreement_of_the_methods": "HSE06, r²SCAN+rVV10 and rev-vdW-DF2 agree on the sign of the formation energy from the elements, and span 0.17 eV, or 4% of the largest. HSE06, screened hybrid, r²SCAN+rVV10 and rev-vdW-DF2 agree on its charge at mid-gap. From the vacuum, the 4 functionals' (+1/0) levels span 0.14 eV, or 6% of HSE06's gap. From the vacuum, the 4 functionals' (0/-1) levels span 0.08 eV, or 3% of HSE06's gap. From the vacuum, the 4 functionals' (-1/-2) levels span 0.23 eV, or 10% of HSE06's gap.", "states": [{"charge": 1, "method": "HSE06", "net_spin_μB": 3, "structure": "One Si lies 0.16 Å outwards from a site of S, with 3 W at 2.52 Å.", "largest_moments_μB": ["Si 0.94", "W 0.32", "W 0.32", "W 0.32", "W 0.08", "W 0.08", "W 0.08"], "Bader_charges_e": ["Si +0.20"], "one_electron_levels_in_the_gap_eV": {"HSE06": ["0.46 (×2): down, empty, 55% on W, 28% on S, 18% on Si", "1.06: down, empty, 52% on Si, 29% on W, 19% on S"]}, "charge_correction_eV": 0.79, "nearest_atoms": ["Si 0.00 0.00 1.70", "W 0.00 -1.83 -0.04", "W -1.59 0.91 -0.04", "W 1.58 0.91 -0.04", "S 0.00 0.00 -1.58", "S -1.58 2.73 1.55", "S 1.57 -2.73 1.55", "S 3.15 0.00 1.55", "S -3.15 0.00 1.55", "S 1.57 2.73 1.55", "S -1.58 -2.73 1.55"], "next_states_found": [{"higher_by_eV": {"HSE06": 0.05}, "net_spin_μB": 1, "structure": "One Si lies 0.10 Å outwards and 0.12 Å sideways from a site of S, with 3 W at 2.46 (×2) and 2.58 Å."}]}, {"charge": 0, "method": "HSE06", "net_spin_μB": 0, "structure": "One Si lies 0.23 Å inwards from a site of S, with 3 W at 2.37 Å.", "Bader_charges_e": ["Si +0.41"], "one_electron_levels_in_the_gap_eV": {"HSE06": ["1.24: empty, 50% on Si, 27% on W, 23% on S"], "r²SCAN+rVV10 with spin–orbit coupling": ["0.25: empty", "1.07: empty"]}, "nearest_atoms": ["Si 0.00 0.00 1.35", "W 0.00 -1.96 0.02", "W -1.70 0.98 0.01", "W 1.70 0.98 0.01", "S 0.00 0.00 -1.42", "S 1.61 -2.78 1.58", "S 3.21 0.00 1.58", "S -1.60 2.78 1.58", "S -3.21 0.00 1.58", "S -1.61 -2.78 1.58", "S 1.60 2.78 1.58"], "next_states_found": [{"higher_by_eV": {"HSE06": 0.03}, "net_spin_μB": 2, "structure": "One Si lies 0.09 Å outwards and 0.09 Å sideways from a site of S, with 3 W at 2.46 (×2) and 2.56 Å."}, {"higher_by_eV": {"HSE06": 0.12}, "net_spin_μB": 0, "structure": "One Si lies 0.09 Å outwards and 0.09 Å sideways from a site of S, with 3 W at 2.46 (×2) and 2.56 Å. Its moments are opposed (a broken-symmetry state), so this isn't a true gap between multiplets."}]}, {"charge": -1, "method": "HSE06", "net_spin_μB": 1, "structure": "One Si lies on a site of S, with 3 W at 2.46 Å.", "largest_moments_μB": ["Si 0.63", "W 0.06", "W 0.06", "W 0.06"], "Bader_charges_e": ["Si +0.22"], "one_electron_levels_in_the_gap_eV": {"HSE06": ["0.14: up, filled, 45% on W, 29% on Si, 26% on S", "0.22 (×2): up, filled, 63% on W, 28% on S, 9% on Si", "0.29 (×2): down, filled, 60% on W, 28% on S, 12% on Si", "1.95: down, empty, 49% on Si, 28% on W, 22% on S"], "r²SCAN+rVV10 with spin–orbit coupling": ["0.06: filled", "0.20: filled", "0.23: filled", "1.38: empty"]}, "charge_correction_eV": 0.78, "nearest_atoms": ["Si 0.00 0.00 1.58", "W -1.62 0.93 -0.02", "W 0.00 -1.86 -0.02", "W 1.61 0.93 -0.02", "S 0.00 0.00 -1.54", "S -1.58 2.74 1.55", "S 1.58 -2.73 1.55", "S 3.16 0.00 1.55", "S -3.16 0.00 1.55", "S 1.58 2.74 1.55", "S -1.58 -2.74 1.55"]}, {"charge": -2, "method": "HSE06", "net_spin_μB": 0, "structure": "One Si lies 0.23 Å outwards from a site of S, with 3 W at 2.56 Å.", "Bader_charges_e": ["Si +0.09"], "one_electron_levels_in_the_gap_eV": {"HSE06": ["0.04: filled, 55% on W, 43% on S", "0.76 (×2): filled, 53% on W, 28% on S, 19% on Si", "1.02: filled, 54% on Si, 28% on W, 18% on S"], "r²SCAN+rVV10 with spin–orbit coupling": ["0.57 (×4): filled", "0.83 (×2): filled"]}, "charge_correction_eV": 3.25, "nearest_atoms": ["Si 0.00 0.00 1.78", "W 0.00 -1.81 -0.03", "W -1.57 0.91 -0.03", "W 1.57 0.91 -0.03", "S -1.57 2.71 1.54", "S 1.56 -2.71 1.54", "S 3.13 0.00 1.54", "S 1.57 2.71 1.54", "S -3.13 0.00 1.54", "S -1.56 -2.71 1.54", "S 0.00 0.00 -1.59"]}], "lowest_neutral_shapes_of_the_search": [{"method": "r²SCAN+rVV10, roughly, in the small cell", "above_the_lowest_eV": 0.0, "net_spin_μB": 2, "structure": "One Si lies 0.10 Å outwards and 0.08 Å sideways from a site of S, with 3 W at 2.46, 2.48 and 2.55 Å."}, {"method": "r²SCAN+rVV10, roughly, in the small cell", "above_the_lowest_eV": 0.03, "net_spin_μB": 0, "structure": "One Si lies 0.20 Å inwards from a site of S, with 3 W at 2.37 Å."}, {"method": "r²SCAN+rVV10, roughly, in the small cell", "above_the_lowest_eV": 0.2, "net_spin_μB": 2, "structure": "One Si lies 0.44 Å outwards from a site of S, with 3 W at 2.70 Å."}], "run_times": ["r²SCAN+rVV10 single point in our DFT code (48 atoms): 13 s on 4 vCPUs (AMD EPYC).", "r²SCAN+rVV10 rough relaxations of the search, up to eight in turn, in our DFT code, 19 runs (48 atoms): 46 to 947 s each on 4 vCPUs (AMD EPYC, Intel Xeon).", "relaxations with a learned potential, and not DFT (48 atoms): 10 s on one shared H100.", "relaxations with the learned potential PET-MAD, and not DFT (48 atoms): 60 s on 16 vCPUs (Intel Xeon).", "r²SCAN+rVV10 single point in our DFT code, 6 runs (108 atoms): 21 to 49 s each on 16 vCPUs (AMD EPYC).", "r²SCAN+rVV10 relaxation in our DFT code, 12 runs (108 atoms): 39 to 288 s each on 16 vCPUs (AMD EPYC, Intel Xeon).", "HSE06 single point in our DFT code (108 atoms): 15 s on one H200.", "HSE06 relaxation in our DFT code, 11 runs (108 atoms): 12 to 25 s each on one H200.", "HSE06 relaxation in our DFT code (108 atoms): 880 s on 16 vCPUs (Intel Xeon).", "HSE06 relaxation in our DFT code, 2 runs (108 atoms): 15 to 22 s each on one H100.", "HSE06 search for a lower electronic state in our DFT code, 4 runs (108 atoms): 26 to 36 s each on one H200.", "r²SCAN+rVV10 search for a lower electronic state in our DFT code, 5 runs (108 atoms): 100 to 460 s each on 16 vCPUs (AMD EPYC, Intel Xeon).", "screened hybrid single point in our DFT code (108 atoms): 20 s on one H200.", "screened hybrid single point with a search for a lower electronic state in our DFT code, 4 runs (108 atoms): 30 to 67 s each on one H200.", "rev-vdW-DF2 single point in our DFT code (108 atoms): 19 s on 16 vCPUs (AMD EPYC).", "rev-vdW-DF2 relaxation with a search for a lower electronic state in our DFT code, 4 runs (108 atoms): 48 to 115 s each on 16 vCPUs (AMD EPYC).", "r²SCAN+rVV10 spin–orbit single point in our DFT code (108 atoms): 9 s on one H200.", "r²SCAN+rVV10 spin–orbit single point with a search for a lower electronic state in our DFT code, 4 runs (108 atoms): 21 to 26 s each on one H200.", "HSE06 search for a lower electronic state in our DFT code (108 atoms): 1,893 s on 16 vCPUs (Intel Xeon)."]}